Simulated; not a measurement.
{"formula": "Ta9Nb2", "space_group": "C2/m", "property": "electric field gradients and quadrupole couplings", "method": {"name": "r²SCAN", "program": "dft", "known_error": "In our tests on 74 crystals, 83 quadrupole couplings of various elements lay typically 10% from the measured ones, and within 25% four times in five, though small ones can be far off."}, "notes": ["Spin–orbit coupling is left out, which can move the gradients at and beside Ta. In our tests it moved some heavy elements' by next to nothing, and Bi's in Bi₂Se₃ by over half."], "caution": "Some of these results are doubtful; see the notes after them.", "values": {"sites": null}, "structure": {"cell": {"a": 15.508, "b": 4.674, "c": 5.477, "beta": 90.05}, "sites": [["Ta", "2a", 0, 0, 0], ["Ta", "4i", 0.0914, 0, 0.4562], ["Ta", "4i", 0.1825, 0, 0.911], ["Ta", "4i", 0.2745, 0, 0.3683], ["Ta", "4i", 0.4556, 0, 0.2695], ["Nb", "4i", 0.3636, 0, 0.8187]], "relaxed_in": "r²SCAN", "starting_structure": "a guess, made by putting other elements into another crystal's structure, and relaxing or resizing it with learned potentials"}, "ground_state": {"method": "r²SCAN", "program": "dft", "energy_above_hull_meV_per_atom": 9, "magnetic_order": "none"}, "notes_on_the_results": {"notes": ["The gradients are for atoms at rest. Vzz is the tensor's principal value of largest size, in 10²¹ V/m², and η its asymmetry. C_Q is the size of eQVzz/h, for ⁹³Nb, which has spin 9/2 and Q = −320 mb (Stone, IAEA, INDC(NDS)-0833, 2021). A site's number counts its element's sites in the structure's order. None is given as a value, since a gradient at Nb didn't settle.", "The gradient at Nb didn't settle, since its Vzz of about +0.13 changes by 0.13 on a coarser mesh of k-points.", "Vzz at other sites: Ta1 +0.76 (with η = 0.83, so of unsure sign), Ta2 −2.21, Ta3 −1.97, Ta4 +2.59, Ta5 +1.96. Vzz at Ta1 is unsure, since it changes much with the k-points.", "At another element's site that isn't called unsure, a coarser mesh of k-points may change the gradient by up to a quarter, or by 0.04 × 10²¹ V/m² where it is small."]}, "run_times": {"this_property": ["r²SCAN single point with electric field gradients, 2 runs (11 atoms): 12 s (480 k-points) and 16 s (972 k-points) on 16 vCPUs (AMD EPYC)."]}}